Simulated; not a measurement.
{"formula": "EuCm3(PO4)4", "space_group": "Cm", "property": "electric field gradients and quadrupole couplings", "method": {"name": "r²SCAN", "program": "dft", "known_error": "In our tests on 74 crystals, none a known magnet or with a U, 83 quadrupole couplings lay typically 10% from the measured ones, but small ones can be far off, and in four salts with nearly degenerate d orbitals Fe's Mössbauer splittings were mostly 1.6 to 3 times too large."}, "notes": ["The gradients are for atoms at rest. Vzz is the tensor's principal value of largest size. A coupling is the size of eQVzz/h, for the isotope's tabulated quadrupole moment Q (Stone, IAEA, INDC(NDS)-0833, 2021). A site's number counts its element's sites in the structure's order.", "Spin–orbit coupling is left out, which can move the gradients at and beside Eu and Cm. In our tests it moved some heavy elements' by next to nothing, and Bi's in Bi₂Se₃ by over half.", "The gradients are those of the magnetic state, whose order, uneven filling of the orbitals or slight distortion can give a site a gradient or an asymmetry that the structure's symmetry forbids. Where it makes a site's atoms differ, the largest is given. An NQR line leaves out the hyperfine field of that order, which would split it.", "The remaining notes are on the crystal's structure and ground state.", "Nearly all the compounds of Cm from which the hull is built are copies of like elements' compounds, so a missing competing phase is likelier than usual.", "r²SCAN puts Eu's filled 4f levels too high, which narrows the gap of a compound of divalent Eu or closes it, and its volume can be 5% too small. It also binds trivalent Eu too weakly, by about 0.6 eV for each Eu atom beyond its usual error, in our test against measurement.", "Beside the open 4f shell of trivalent Ce, Eu or Yb, the gap in r²SCAN usually opens at the 4f levels, and was 4 to 8 times too narrow in our tests on five oxides.", "r²SCAN can choose the wrong magnetic order, or give one to a crystal that really has none."], "caution": "The crystal's structure or ground state is in some doubt; see the notes after the results.", "values": {"sites": {"Eu": {"Vzz_1e21_V_per_m2": null}, "Cm1": {"Vzz_1e21_V_per_m2": null}, "Cm2": {"Vzz_1e21_V_per_m2": null}, "Cm3": {"Vzz_1e21_V_per_m2": null}, "P1": {"Vzz_1e21_V_per_m2": -0.86, "asymmetry": 0.02}, "P2": {"Vzz_1e21_V_per_m2": -0.84, "asymmetry": 0.04}, "P3": {"Vzz_1e21_V_per_m2": -0.87, "asymmetry": 0.14}, "P4": {"Vzz_1e21_V_per_m2": -0.84, "asymmetry": 0.11}, "O1": {"Vzz_1e21_V_per_m2": 8.74, "asymmetry": 0.08, "Vzz_axis": "along a (towards a neighbouring P)", "isotope": "17O", "quadrupole_coupling_size_MHz": 5.41, "highest_NQR_line_MHz": 1.62}, "O2": {"Vzz_1e21_V_per_m2": 9.0, "asymmetry": 0.11, "Vzz_axis": "along c (towards a neighbouring P)", "isotope": "17O", "quadrupole_coupling_size_MHz": 5.57, "highest_NQR_line_MHz": 1.67}, "O3": {"Vzz_1e21_V_per_m2": 9.01, "asymmetry": 0.14, "Vzz_axis": "along c (towards a neighbouring P)", "isotope": "17O", "quadrupole_coupling_size_MHz": 5.58, "highest_NQR_line_MHz": 1.67}, "O4": {"Vzz_1e21_V_per_m2": 9.0, "asymmetry": 0.11, "Vzz_axis": "along a (towards a neighbouring P)", "isotope": "17O", "quadrupole_coupling_size_MHz": 5.57, "highest_NQR_line_MHz": 1.67}, "O5": {"Vzz_1e21_V_per_m2": 8.96, "asymmetry": 0.14, "Vzz_axis": "along a (towards a neighbouring P)", "isotope": "17O", "quadrupole_coupling_size_MHz": 5.55, "highest_NQR_line_MHz": 1.66}, "O6": {"Vzz_1e21_V_per_m2": 9.01, "asymmetry": 0.11, "Vzz_axis": "along c (towards a neighbouring P)", "isotope": "17O", "quadrupole_coupling_size_MHz": 5.58, "highest_NQR_line_MHz": 1.67}, "O7": {"Vzz_1e21_V_per_m2": 8.75, "asymmetry": 0.09, "Vzz_axis": "along c (towards a neighbouring P)", "isotope": "17O", "quadrupole_coupling_size_MHz": 5.42, "highest_NQR_line_MHz": 1.62}, "O8": {"Vzz_1e21_V_per_m2": 9.05, "asymmetry": 0.1, "Vzz_axis": "along a (towards a neighbouring P)", "isotope": "17O", "quadrupole_coupling_size_MHz": 5.6, "highest_NQR_line_MHz": 1.68}, "O9": {"Vzz_1e21_V_per_m2": 9.01, "asymmetry": 0.14, "Vzz_axis": "towards a neighbouring P", "isotope": "17O", "quadrupole_coupling_size_MHz": 5.58, "highest_NQR_line_MHz": 1.67}, "O10": {"Vzz_1e21_V_per_m2": 8.64, "asymmetry": 0.32, "Vzz_axis": "towards a neighbouring P", "isotope": "17O", "quadrupole_coupling_size_MHz": 5.35, "highest_NQR_line_MHz": 1.57}, "O11": {"Vzz_1e21_V_per_m2": 8.98, "asymmetry": 0.15, "Vzz_axis": "towards a neighbouring P", "isotope": "17O", "quadrupole_coupling_size_MHz": 5.56, "highest_NQR_line_MHz": 1.66}, "O12": {"Vzz_1e21_V_per_m2": 8.78, "asymmetry": 0.21, "Vzz_axis": "towards a neighbouring P", "isotope": "17O", "quadrupole_coupling_size_MHz": 5.43, "highest_NQR_line_MHz": 1.62}}}, "structure": {"cell": {"a": 9.389, "b": 7.06, "c": 9.39, "beta": 97.51}, "sites": [["Eu", "2a", -0.0002, 0, -0.0003], ["Cm", "2a", 0.1253, 0, 0.6247], ["Cm", "2a", 0.4999, 0, 0.4994], ["Cm", "2a", 0.625, 0, 0.1236], ["P", "2a", 0.2493, 0, 0.2483], ["P", "2a", 0.3741, 0, 0.8754], ["P", "2a", 0.751, 0, 0.7503], ["P", "2a", 0.875, 0, 0.3739], ["O", "2a", 0.2112, 0, 0.884], ["O", "2a", 0.24, 0, 0.4113], ["O", "2a", 0.3841, 0, 0.7124], ["O", "2a", 0.4123, 0, 0.2397], ["O", "2a", 0.712, 0, 0.3826], ["O", "2a", 0.741, 0, 0.9127], ["O", "2a", 0.8851, 0, 0.2113], ["O", "2a", 0.9144, 0, 0.7428], ["O", "4b", 0.1746, 0.3281, 0.6727], ["O", "4b", 0.1724, 0.1719, 0.1715], ["O", "4b", 0.4514, 0.328, 0.4514], ["O", "4b", 0.4511, 0.1724, 0.952]], "relaxed_in": "r²SCAN", "starting_structure": "a guess, made by putting other elements into another crystal's structure, with its cell estimated from like compounds, by learned potentials and a fit to DFT's volumes"}, "ground_state": {"method": "r²SCAN", "program": "dft", "energy_above_hull_meV_per_atom": 9, "magnetic_order": "ferrimagnetic", "kind_of_order_is_decided_in_this_method": false}, "notes_on_the_results": {"notes": ["In 10²¹ V/m², Vzz comes out as +5.19 (asymmetry 0.55) at Eu. That isn't given as a value, since the f shell isn't half full, and this calculation can't be relied on for which of its orbitals are filled.", "In 10²¹ V/m², Vzz comes out as −17.9 (asymmetry 0.09) at Cm1, −17.2 (asymmetry 0.09) at Cm2 and −17.1 (asymmetry 0.15) at Cm3. That isn't given as a value, since the f shell may be partly filled, and this calculation can't be relied on for which of its orbitals are filled.", "By Löwdin's projections, O3's p orbital along the axis of Vzz holds 1.54 electrons, and the two across it 1.76 each on average; O6's p orbital along the axis of Vzz holds 1.54 electrons, and the two across it 1.76 each on average; O8's p orbital along the axis of Vzz holds 1.54 electrons, and the two across it 1.76 each on average. These counts move charge from anions to cations, so they compare only between sites with like neighbours, and to about 0.03 electron. In our tests such counts followed large changes of a gradient, but not always those of about 10%.", "The remaining notes are on the crystal's structure and ground state.", "Its Eu has a moment of about 6 μB, which marks it as trivalent, or nearly so. The real trivalent ion has no moment in its ground state, since its orbital moment, which is left out here, cancels its spin. r²SCAN also puts its one empty majority-spin 4f level at or just above the Fermi level, which closes any real gap or makes it far too narrow.", "The magnetic order is undecided, since the lowest states are too close to rank with confidence."]}, "run_times": {"this_property": ["r²SCAN single point with electric field gradients (24 atoms, 128 k-points, spin-polarised): 3.0 min on 16 vCPUs (Intel Xeon).", "r²SCAN single point (24 atoms, 128 k-points, spin-polarised): 2.4 min on 16 vCPUs (Intel Xeon).", "Together these used 87 vCPU-minutes."]}}